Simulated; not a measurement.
{"formula": "AgP2Se6", "space_group": "C2/c", "property": "relaxed structure and formation energy", "method": {"name": "r²SCAN+rVV10", "program": "dft"}, "notes": ["The hull is built from a list of measured and predicted phases of these elements, in the same method. Most of those were relaxed by a learned potential and then loosely by DFT, which in a few left the potential's cell as it was.", "In our tests the cohesive energies of 22 transition metals missed by 0.4 eV per atom on average, and a compound carries its elements' errors in proportion.", "The states at the Fermi level are averaged over about 0.1 eV.", "A label such as Se1 counts that element's sites, in the structure's order.", "The formation energy is relative to fcc Ag, black P (measured enthalpies usually start from red P or else from white P, which lies higher) and trigonal Se.", "Our list of phases has no other structure of this formula, so none was compared."], "values": {"formation_energy_eV_per_atom": -0.007, "energy_above_hull_meV_per_atom": 77, "cohesive_energy_eV_per_atom": 2.95, "band_gap_eV": 0.0, "states_at_fermi_level_per_eV_per_atom": 0.39, "unenhanced_sommerfeld_coefficient_mJ_per_K2_per_mol_of_atoms": 0.91, "density_g_per_cm3": 4.68, "volume_Å3_per_atom": 25.38, "magnetic_order": "none", "dimensions_of_bonding": 3, "is_polar": false, "nearest_neighbours_Å": {"P–Se": 2.16, "Ag–Se": 2.58}, "neighbours": {"Ag": "6 Se (2 at 2.58, 2 at 2.69 and 2 at 3.41 Å)", "P": "4 Se at 2.16 to 2.30 Å", "Se1": "1 P at 2.17 Å and 1 Ag at 2.69 Å (P–Se–Ag 108°)", "Se2": "1 P at 2.16 Å and 1 Ag at 2.58 Å (P–Se–Ag 107°)", "Se3": "2 P at 2.28 and 2.30 Å (106° apart) and 1 Ag at 3.41 Å"}, "lowest_mixture_of_other_formulas": [{"formula": "P2Se7", "space_group": "P-1", "share_of_atoms": 0.562, "formation_energy_eV_per_atom": -0.041, "structure_is_by_analogy": true}, {"formula": "Ag2PSe3", "space_group": "P2_12_12_1", "share_of_atoms": 0.333, "formation_energy_eV_per_atom": -0.162, "structure_is_from": "the Materials Project"}, {"formula": "P2Se3", "space_group": "P2_1/c", "share_of_atoms": 0.104, "formation_energy_eV_per_atom": -0.069, "structure_is_by_analogy": true}], "energy_above_that_mixture_meV_per_atom": 77}, "structure": {"cell": {"a": 12.821, "b": 13.373, "c": 5.966, "beta": 116.72}, "sites": [["Ag", "4e", 0, 0.2229, 0.25], ["P", "8f", 0.2188, 0.4214, 0.2725], ["Se", "8f", 0.0942, 0.0824, 0.6087], ["Se", "8f", 0.1369, 0.2869, 0.0704], ["Se", "8f", 0.1485, 0.4307, 0.5619]], "relaxed_in": "r²SCAN+rVV10", "before_relaxation": {"source": "a calculated one from the Alexandria database", "space_group": "C2/c", "cell": {"a": 12.897, "b": 13.82, "c": 6.122, "beta": 116.17}, "sites": [["Ag", "4e", 0, 0.2205, 0.25], ["P", "8f", 0.2224, 0.4235, 0.2803], ["Se", "8f", 0.0895, 0.0812, 0.602], ["Se", "8f", 0.1409, 0.2917, 0.0854], ["Se", "8f", 0.1516, 0.4336, 0.5655]]}}, "notes_on_the_results": {"notes": ["DFT reaches this structure both by itself and after a learned potential has taken the relaxation's first steps. No distortion of lower symmetry was looked for, except any that an order of spins or orbitals brings, so the crystal may be unstable against one.", "Through its 6 Se, Ag shares edges with 2 P, and corners with 4 P. Through its 4 Se, P shares an edge with 1 Ag, and corners with 2 Ag and 2 P (P–Se–P 106°).", "No lower state came from starting with parallel spins."], "on_the_method": {"known_error": "On compounds with a large volume per atom in our tests, it missed measured formation enthalpies by 0.06 eV per atom and volumes by 1.7% on average. Its competing phases and elements may have used any of our builds. Put on one zero, their energies agreed within 0.13 meV per atom in nine of ten, but about one magnetic run in fifty ended in another state."}}, "run_times": {"relaxation_and_ground_state": ["The learned potential PET-MAD, first guess at the structure, which DFT may not use (18 atoms): 20 s on 4 vCPUs (AMD EPYC).", "r²SCAN+rVV10 single point, 6 runs (18 atoms): from 7 s (81 k-points, light settings) to 24 s (224 k-points) on 16 vCPUs, summing to 96 s.", "r²SCAN+rVV10 relaxation, 3 runs (18 atoms): from 14 s (90 k-points, 4 steps) to 96 s (81 k-points, 14 steps) on 16 vCPUs, summing to 2.2 min.", "r²SCAN+rVV10 single point with band energies (18 atoms, 90 k-points, bands at 166 k-points): 26 s on 16 vCPUs (AMD EPYC).", "Together these used 69 vCPU-minutes."]}}